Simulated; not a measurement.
{"formula": "LaMgAgAl", "space_group": "F-43m", "property": "plasma frequency and Fermi velocity", "method": {"name": "r²SCAN", "program": "The DFT code and BoltzTraP2 26.3.1", "known_error": "In our tests on 28 metals, its plasma frequencies missed the measured ones by 13% in the median and were mostly too high, most of all in the magnets Fe and FeSn, at 1.7 and 2.6 times the measured."}, "notes": ["BoltzTraP2 interpolated the bands from 195 irreducible k-points. The sums over the Fermi surface are at 300 K, without spin–orbit coupling. The plasma frequency is Drude's, unscreened. All electrons are taken to have one mean free path λ, which isn't calculated. Correlations that make electrons heavier are left out."], "structure": {"cell": {"a": 7.204}, "sites": [["La", "4a", 0, 0, 0], ["Mg", "4b", 0.5, 0.5, 0.5], ["Ag", "4c", 0.25, 0.25, 0.25], ["Al", "4d", 0.75, 0.75, 0.75]], "relaxed_in": "r²SCAN", "starting_structure": "a calculated one from the Alexandria database"}, "values": {"plasma_frequency_eV": 4.71, "rms_fermi_velocity_1e5_m_per_s": 7.13, "resistivity_times_mean_free_path_1e-16_ohm_m2": 15.9}, "ground_state": {"method": "r²SCAN", "program": "dft", "energy_above_hull_meV_per_atom": 76, "magnetic_order": "none"}, "notes_on_the_results": {"notes": ["On their own k-mesh, these sums have 0.39 states per eV and atom at the Fermi level."]}, "run_times": {"this_property": ["r²SCAN single point with band energies, 5 runs (4 atoms, 8×8×8 k-mesh): from 8 s (bands at 35 k-points) to 21 s (bands at 320 k-points) on 4 vCPUs (AMD EPYC), summing to 70 s.", "BoltzTraP2, band interpolation and Boltzmann transport, 3 runs (4 atoms, 2 bands): from 7 s (195 irreducible k-points) to 8 s (84 irreducible k-points) on 4 vCPUs (AMD EPYC), summing to 23 s.", "Together these used 6.2 vCPU-minutes."]}}